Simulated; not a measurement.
{"formula": "YGaO3", "space_group": "P6_3cm", "property": "Seebeck coefficient against doping and temperature", "of": {"carriers": "electrons"}, "method": {"name": "Boltzmann equation at a constant relaxation time, on HSE06's bands with spin–orbit coupling, as our own script fitted them to its levels and r²SCAN's", "program": "The DFT code and BoltzTraP2 26.3.1"}, "notes": ["BoltzTraP2 interpolated the bands from 67 k-points that symmetry leaves distinct, and misses further points near the edges by about 6 meV.", "Each mass is that of one parabolic band with as many electrons and the same conductivity or Seebeck coefficient.", "The values without an axis are for grains of all orientations side by side.", "While one sign of carrier conducts, the coefficient depends on how the relaxation time changes with energy, and not on its length. The second set of values has scattering in proportion to the density of states, which in doped crystals missed measurements by more, nearly always falling short, and sometimes had the wrong sign.", "The highest power factor is sought among the dopings of 10¹⁷ to 10²¹ per cm³ that give the coefficient the carriers' own sign, and leave the Fermi level within 0.5 eV of the gap.", "Doping only moves the Fermi level in the static crystal's bands, which is crude at 10²¹ per cm³. Phonon drag and polarons are left out, and whether the crystal can be so doped or so heated isn't calculated.", "The remaining notes are on the crystal's structure and ground state.", "A real form can lie above another if it is made at high pressure or temperature. DFT can also misrank two forms, as r²SCAN puts rutile above anatase, and hcp Co above bcc.", "The gap in r²SCAN is typically 20 to 30% too narrow, by our tests."], "caution": "Some of these results are doubtful; see the notes after them.", "values": {"net_doping_per_cm3": [1e+18, 1e+19, 1e+20, 1e+21], "seebeck_coefficient_microvolt_per_K": {"300 K": [-374, -185, -56, null], "600 K": [-463, -269, -107, null], "900 K": [-519, -323, -147, null]}, "seebeck_coefficient_with_scattering_by_density_of_states_microvolt_per_K": {"300 K": [-329, -145, -31, null], "600 K": [-413, -220, -69, null], "900 K": [-465, -270, -102, null]}, "seebeck_coefficient_by_axis_microvolt_per_K": {"a": {"300 K": [-374, -186, -56, null], "600 K": [-464, -270, -105, null], "900 K": [-519, -323, -145, null]}, "c": {"300 K": [-374, -182, -55, null], "600 K": [-460, -266, -110, null], "900 K": [-519, -323, -151, null]}}, "conductivity_over_relaxation_time_1e18_per_ohm_m_s": {"300 K": [0.071, 0.7, 6.3, null], "600 K": [0.068, 0.67, 6.3, null], "900 K": [0.065, 0.65, 6.2, null]}, "conductivity_over_relaxation_time_by_axis_1e18_per_ohm_m_s": {"a": {"300 K": [0.073, 0.73, 6.8, null], "600 K": [0.071, 0.7, 6.7, null], "900 K": [0.068, 0.68, 6.5, null]}, "c": {"300 K": [0.066, 0.66, 5.4, null], "600 K": [0.062, 0.61, 5.6, null], "900 K": [0.059, 0.59, 5.6, null]}}, "fermi_level_above_the_conduction_band_bottom_eV": {"300 K": [-0.05, 0.02, 0.19, null], "600 K": [-0.15, -0.02, 0.17, null], "900 K": [-0.27, -0.09, 0.15, null]}, "conductivity_mass_in_electron_masses": {"300 K": [0.4, 0.4, 0.44, null], "600 K": [0.42, 0.42, 0.45, null], "900 K": [0.43, 0.43, 0.46, null]}, "seebeck_mass_in_electron_masses": {"300 K": [0.39, 0.39, 0.41, null], "600 K": [0.39, 0.4, 0.42, null], "900 K": [0.41, 0.41, 0.42, null]}, "highest_power_factor_over_relaxation_time_1e10_W_per_m_K2_s": {"300 K": 2.5, "600 K": 7.2, "900 K": 14}, "doping_at_that_power_factor_per_cm3": {"300 K": 2e+19, "600 K": 8e+19, "900 K": 1e+20}, "seebeck_coefficient_at_that_power_factor_microvolt_per_K": {"300 K": -138, "600 K": -119, "900 K": -128}, "gap_of_these_bands_eV": 4.75}, "structure": {"cell": {"a": 6.052, "c": 11.622}, "sites": [["Y", "2a", 0, 0, 0], ["Y", "4b", "1/3", "2/3", 0.0409], ["Ga", "6c", 0.3343, 0, 0.2743], ["O", "2a", 0, 0, 0.2957], ["O", "4b", "1/3", "2/3", 0.2566], ["O", "6c", 0.3071, 0, 0.1124], ["O", "6c", 0.3591, 0, 0.4353]], "relaxed_in": "r²SCAN", "starting_structure": "a calculated one from the Materials Project"}, "ground_state": {"method": "r²SCAN", "program": "dft", "energy_above_hull_meV_per_atom": 38, "magnetic_order": "none"}, "notes_on_the_results": {"notes": ["The bands are r²SCAN's, corrected by a fit to HSE06's own levels at 36 k-points. Near the edges the fit misses a point that is left out of it by about 5 meV, on average.", "The bands have a gap of 4.75 eV, against a gap of 3.68 eV in r²SCAN with spin–orbit coupling.", "Within 0.3 eV of their bottom, the conduction bands have minima at Γ (one valley). Near the valence band's top the fit misses one of HSE06's own levels by 28 meV.", "A null Seebeck coefficient at one doping is where the Fermi level would lie over 0.5 eV beyond the gap, which wasn't calculated.", "The remaining notes are on the crystal's structure and ground state.", "Another structure of this formula, one built by analogy in space group Pnma, lies 7 meV per atom below the crystal."], "on_the_method": {"known_error": "In our only tests with gaps over 1 eV in r²SCAN, on three oxides and TiCoSb, whose gaps reach 2.2 eV, it fell short of all 14 measured coefficients, typically by a third."}}, "run_times": {"this_property": ["r²SCAN+SOC single point with band energies, 4 runs (30 atoms, 32 k-points): from 47 s (bands at 6 k-points) to 2.7 min (bands at 60 k-points) on 16 vCPUs, summing to 6.3 min.", "Gaussian-process model of a hybrid's correction to the bands, 3 runs: 2 s each on 4 vCPUs (AMD EPYC), summing to 6 s.", "HSE06+SOC single point with band energies, 5 runs (30 atoms, 18 k-points, bands at 6 k-points, light settings): 4.5 to 6.0 min each on 32 vCPUs (AMD EPYC), summing to 25 min.", "BoltzTraP2, band interpolation and Boltzmann transport (30 atoms, 48 bands, 67 irreducible k-points): 12 s on 4 vCPUs (AMD EPYC).", "BoltzTraP2, band interpolation and search for valleys (30 atoms, 48 bands, 67 irreducible k-points): 3 s on 4 vCPUs (AMD EPYC).", "Together these used 15 vCPU-hours."]}}